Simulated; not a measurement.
{"formula": "C8H6CrO4", "space_group": "P-1", "property": "spin–orbit splittings at the band edges", "method": {"name": "r²SCAN with spin–orbit coupling", "program": "dft", "known_error": "In our tests on 11 semiconductors with no atom heavier than tellurium, r²SCAN's split-off energies were typically 5% under the measured ones (in Carrier and Wei, arXiv:cond-mat/0403409), while its gaps are usually too narrow, and its spin splittings have had only one test against measurement (Sakano et al., arXiv:1205.3005)."}, "notes": ["The bands, and so the gap, were made self-consistent with spin–orbit coupling, with no atom moved.", "The crystal has an inversion, which with time reversal keeps every level twofold, so no band's spins are split.", "Coordinates of k are in the reciprocal axes of the conventional cell.", "The remaining notes are on the crystal's structure and ground state.", "In a crystal of molecules, the gap in r²SCAN+rVV10 was typically 35 to 45% narrower than by G₀W₀ in our tests."], "values": {"r²SCAN_gap_without_the_coupling_eV": 3.13, "r²SCAN_gap_with_the_coupling_eV": 3.13, "valence_top_at": "Γ", "conduction_bottom_at": "near k = (0.47, −0.02, 0.11)", "valence_spin_splitting_meV": 0, "valence_spin_splitting_coefficient_α_eV_Å": 0, "conduction_spin_splitting_meV": 0, "conduction_spin_splitting_coefficient_α_eV_Å": 0}, "structure": {"cell": {"a": 6.252, "b": 6.559, "c": 10.789, "alpha": 82.72, "beta": 81.37, "gamma": 71.85}, "sites": [["Cr", "2i", 0.1635, 0.0998, 0.2452], ["H", "2i", 0.0544, 0.3125, 0.4682], ["H", "2i", 0.0728, 0.469, 0.7923], ["H", "2i", 0.2576, 0.5614, 0.6644], ["H", "2i", 0.2679, 0.4574, 0.1252], ["H", "2i", 0.4507, 0.2372, 0.3749], ["H", "2i", 0.5512, 0.2757, 0.1457], ["C", "2i", 0.0492, 0.2021, 0.0903], ["C", "2i", 0.0687, 0.0207, 0.7181], ["C", "2i", 0.0884, 0.3575, 0.3688], ["C", "2i", 0.0868, 0.5699, 0.7061], ["C", "2i", 0.2759, 0.9067, 0.379], ["C", "2i", 0.3202, 0.3133, 0.3141], ["C", "2i", 0.3761, 0.3375, 0.1852], ["C", "2i", 0.3807, 0.8952, 0.1548], ["O", "2i", 0.0238, 0.7492, 1.0044], ["O", "2i", 0.2192, 0.0906, 0.6899], ["O", "2i", 0.3434, 0.7685, 0.454], ["O", "2i", 0.4791, 0.23, 0.9013]], "relaxed_in": "r²SCAN+rVV10", "starting_structure": "a measured one from the Crystallography Open Database"}, "ground_state": {"method": "r²SCAN+rVV10", "program": "dft", "energy_above_hull_meV_per_atom": 424, "magnetic_order": "none"}, "notes_on_the_results": {"notes": ["Without the coupling, neither edge is a threefold level that lies clear of the other bands, so no split-off energy is given.", "The remaining notes are on the crystal's structure and ground state.", "Its volume ends 6% smaller than in the measured structure from which it began. The calculation leaves out thermal and zero-point expansion."]}, "run_times": {"this_property": ["r²SCAN single point, 2 runs (38 atoms): 6 s (24 k-points) and 15 s (108 k-points) on 16 vCPUs (AMD EPYC).", "r²SCAN single point with band energies, 2 runs (38 atoms, 24 k-points): 9 s (bands at 108 k-points) and 11 s (bands at 45 k-points) on 16 vCPUs (AMD EPYC).", "r²SCAN+SOC single point with band energies (38 atoms, 24 k-points, with a search for the band edges over many further k-points): 21 s on 16 vCPUs (AMD EPYC).", "Together these used 17 vCPU-minutes."]}}